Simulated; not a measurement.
{"formula": "Na2CrNpO6", "space_group": "P2_1/c", "property": "Mössbauer parameters", "of": {"nucleus": "237Np"}, "method": {"name": "r²SCAN", "program": "dft", "known_error": "In our tests its isomer shifts missed 6 measured ones by 6 mm/s on average, of a range of 92."}, "notes": ["The parameters are for atoms at rest. They are calculated with harder PAW data than usual. Velocities are for the γ ray of 59.54 keV. They are calculated without the U, on the structure and in the magnetic order that r²SCAN+U gave. The coupling is eQVzz, for the ground level's tabulated quadrupole moment Q of +3886 mb (Stone, IAEA, INDC(NDS)-0833, 2021).", "The isomer shift is against NpAl₂, from the density at the nucleus by a straight line that is fitted to the measured shifts of 6 sites. So few sites, of which only one is in a metal, make the known error itself unsure. The one of Np(VI) was missed by 16 mm/s when it was left out of the fit. We haven't compared this nucleus's calculated couplings with measured ones.", "Spin–orbit coupling is left out, which can move the gradients at and beside Np. In our tests it moved some heavy elements' by next to nothing, and Bi's in Bi₂Se₃ by over half.", "The gradients are those of the magnetic state, whose order, uneven filling of the orbitals or slight distortion can give a site a gradient or an asymmetry that the structure's symmetry forbids.", "The remaining notes are on the crystal's structure and ground state.", "The ground state's moments on neptunium are the spins alone, without the orbital moments that spin–orbit coupling brings. The real moments on neptunium, and their order, may be quite different, or they may vanish.", "In our tests on oxides, the gap in r²SCAN with a U missed measured ones by 0.5 eV on average, and was about as often too wide as too narrow.", "With spin–orbit coupling a gap in r²SCAN+U is usually too narrow, so it needn't be nearer the real one than the gap without.", "r²SCAN+U can choose the wrong magnetic order, or give one to a crystal that really has none."], "caution": "Some of these results are doubtful; see the notes after them.", "structure": {"cell": {"a": 5.462, "b": 5.538, "c": 9.489, "beta": 124.94}, "sites": [["Na", "4e", 0.2419, 0.0337, 0.7494], ["Cr", "2a", 0, 0, 0], ["Np", "2d", 0.5, 0, 0.5], ["O", "4e", 0.1658, 0.2131, 0.46], ["O", "4e", 0.2484, 0.7073, 0.4598], ["O", "4e", 0.3247, 0.019, 0.2469]], "relaxed_in": "r²SCAN+U (U = 1 eV on Cr and 1 eV on Np)", "starting_structure": "a calculated one from the Alexandria database"}, "values": {"sites": {"Np": {"isomer_shift_mm_per_s": -79, "quadrupole_coupling_mm_per_s": null}}}, "ground_state": {"method": "r²SCAN+U", "program": "dft", "energy_above_hull_meV_per_atom": 136, "magnetic_order": "ferromagnetic"}, "notes_on_the_results": {"notes": ["At Np the calculation gives a quadrupole coupling eQVzz of −12.44 mm/s, from Vzz = −6.36 at 47° to its shortest bond (to O) and η = 0.75, with Vzz in 10²¹ V/m².", "No quadrupole coupling is given as a value, since the f shell may be partly filled, and this calculation can't be relied on for which of its orbitals are filled.", "No hyperfine field is given, since at Np it usually comes mostly from the 5f electrons' orbital moment, which needs spin–orbit coupling.", "By the DFT code in r²SCAN the crystal is a metal, with moments of up to 2.24 μB, so these values are of another state than the DFT code's in r²SCAN+U."]}, "run_times": {"this_property": ["r²SCAN single point (20 atoms, 36 k-points, spin-polarised): 74 s on 4 vCPUs (Intel Xeon).", "r²SCAN single point (20 atoms, 378 k-points, spin-polarised): 2.0 min on 16 vCPUs (Intel Xeon).", "r²SCAN single point with electric field gradients, 2 runs (20 atoms, spin-polarised, 800 eV cutoff): 3.2 min (378 k-points) and 5.6 min (768 k-points) on 16 vCPUs (Intel Xeon).", "Together these used 3.0 vCPU-hours."]}}